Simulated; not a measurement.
{"formula": "Na4HfO4", "space_group": "P-1", "property": "refractive index and optical absorption", "method": {"name": "r²SCAN by independent particles, moved to HSE06's gap, without excitons, local fields, phonons or spin–orbit coupling", "program": "dft", "known_error": "In our tests on 54 crystals with direct gaps over 1.2 eV, it missed the refractive index measured below the gap by 3% on average, while Abbe numbers were about a quarter too high, and absorption near the edge was often only half the measured."}, "notes": ["The remaining notes are on the crystal's structure and ground state.", "The gap in r²SCAN is typically 20 to 30% too narrow, by our tests."], "structure": {"cell": {"a": 5.892, "b": 5.909, "c": 8.804, "alpha": 82.49, "beta": 71.39, "gamma": 68.22}, "sites": [["Na", "2i", 0.0198, 0.2645, 0.439], ["Na", "2i", 0.1112, 0.7176, 0.1947], ["Na", "2i", 0.2589, 0.2385, 0.008], ["Na", "2i", 0.4349, 0.2459, 0.5974], ["Hf", "2i", 0.3397, 0.7202, 0.7649], ["O", "2i", 0.1287, 0.5178, 0.8052], ["O", "2i", 0.2042, 0.984, 0.622], ["O", "2i", 0.3235, 0.4744, 0.3703], ["O", "2i", 0.3478, 0.8375, 0.9592]], "relaxed_in": "r²SCAN", "starting_structure": "a calculated one from the Open Quantum Materials Database"}, "values": {"refractive_index_at_long_wavelengths": 1.65, "electronic_permittivity": 2.71, "refractive_index_at_589_nm": 1.67, "refractive_index_at_589_nm_by_polarisation": {"at 40° from a": 1.66, "at 26° from b": 1.67, "at 13° from c": 1.68}, "birefringence_at_long_wavelengths": 0.019, "birefringence_at_589_nm": 0.02, "abbe_number": 37, "onset_of_direct_absorption_at_1_per_μm_eV": 4.91, "onset_above_band_gap_eV": 0.49, "onset_of_direct_absorption_at_10_per_μm_eV": 5.87, "direct_absorption_at_589_nm_per_μm": 0, "efficiency_of_an_ideal_solar_cell_0.5_μm_thick_by_direct_absorption_percent": 0.0}, "ground_state": {"method": "r²SCAN", "program": "dft", "energy_above_hull_meV_per_atom": 45, "magnetic_order": "none"}, "notes_on_the_results": {"notes": ["Every transition is moved up by 0.96 eV, which makes the least direct gap 4.46 eV, as in HSE06. The band gap in HSE06 is 4.42 eV, and without phonons nothing is absorbed between the two.", "The transition across r²SCAN's least direct gap, at Γ, is weak: its Kane energy 2|p|²/m is 0.18 eV, as a mean over polarisations. The first transition at that point whose mean Kane energy is 1 eV or more lies 1.27 eV higher.", "Direct absorption that is under 1 per μm, but can still matter in a thick piece, begins at the least direct gap of 4.46 eV.", "Some polarisation reaches 1 per μm at 4.66 eV, and at 5.18 eV all of them do, a spread of 0.51 eV. The first polarisation lies at 54° from a and the last at 22° from c, 79° apart.", "Up to 11 eV, the mean ε₂, smoothed by 0.1 eV, has peaks of 5.9 at 8.7 eV and 4.1 at 9.9 eV.", "The onsets share the error of HSE06's gap. In our tests on crystals other than halides to which it gave 4 to 6 eV, HSE06 missed 14 measured band gaps by 0.4 eV on average, nearly always too narrow, and 28 edges of absorption by as much, either way."]}, "run_times": {"this_property": ["HSE06 single point with band energies (18 atoms, 24 k-points, bands at 6 k-points): 31 s on 16 vCPUs (Intel Xeon).", "r²SCAN single point with independent-particle optics (18 atoms, 75 k-points, 153 bands, k·p interpolation between the k-points): 20 s on 16 vCPUs (AMD EPYC).", "r²SCAN single point with independent-particle optics (18 atoms, 75 k-points, 1 k-point for the optics, 40 empty bands): 19 s on 16 vCPUs (Intel Xeon).", "Together these used 19 vCPU-minutes."]}}